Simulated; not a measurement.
{"property": "migration barrier, by several methods", "host": "GeO2", "host_structure": "α-quartz", "defect": "interstitial N", "charge": 3, "unpaired_electrons": 0, "definition": "The highest point of the lowest path that was found on which the guest can travel without end in at least one direction, counted from the defect's lowest form (a form is a relaxed local minimum), at a fixed charge and spin. As for diffusion in equilibrium, the path needn't pass through that form, though a guest that starts there has to get out of it first. The guest may take a host atom's site while that atom stays beside it (within 3.3 Å for the lowest form, unless the path has a lower one, and about 4.7 Å on the way, or 0.3 Å more in the larger cell). It leaves out the energy to form the defect, and any trapping at others. That path is r²SCAN's, for travel along [0 0 1]. A rough first look in r²SCAN tried the charges +3, +1, −1 and −3, and set aside −3, for which it had no lowest form that held its carriers. This one was taken as the lowest of the rest over part of the gap. It needn't be the stable one at a given Fermi level.", "in_every_method": "The structures are r²SCAN's, in fixed supercells on the host's r²SCAN lattice, and the other methods' values are at those. A method shares the doubts of those that it builds on. There is no zero-point, thermal or spin–orbit term, and the two functionals have no added dispersion term. The values are for supercells with no spin polarisation, and a state with opposite moments on two parts of the defect can be lower. A charged cell has a uniform background, and no correction, which would nearly cancel in a barrier.", "check_against_measurements": "The only measured barriers of interstitials in oxides were of H, Li and He in TiO₂, SnO₂ and In₂O₃. The methods agreed far better with each other than with those. The search can miss a lower form or path, which no later method would mend, and a measured barrier can include trapping or be along a harder direction.", "methods": [{"method": "r²SCAN", "program": "dft", "how": "Plane-wave PAW DFT, on the host's r²SCAN lattice, with the supercell fixed and all atoms free. Forms were relaxed from many starts and joined by climbing-image elastic bands, in r²SCAN at 420 eV, in 72 sites with one mean-value k-point. The search then went on from its low forms and hops in 243 sites with the Γ point. In all it took 180 relaxations and 162 bands in r²SCAN. r²SCAN's barrier is from single points on the deciding structures, at 520 eV with one mean-value k-point. Those runs were made earlier, and aren't among the times below.", "known_error": "It missed 5 measured barriers in oxides by 0.42 eV on average (at worst 1.16 too low).", "barrier_eV": 1.14}, {"method": "HSE06", "program": "dft", "how": "r²SCAN's value, plus the change from r²SCAN to HSE06 in self-consistent single points, in 72 sites at 520 eV with one mean-value k-point.", "known_error": "It missed 5 measured barriers in oxides by 0.44 eV on average (at worst 1.17 too low).", "barrier_eV": 0.97}, {"method": "RPA+ on r²SCAN's orbitals", "program": "dft", "how": "r²SCAN's value, plus the change from r²SCAN to exact exchange with random-phase correlation and a local short-range correction, evaluated once on r²SCAN's orbitals. That is for the whole cell of 72 sites at 500 eV, without the cores' correlation, at the one k-point (½, ½, 0).", "known_error": "It missed 5 measured barriers in oxides by 0.47 eV on average (at worst 1.16 too low). Another k-point moved its change by up to 0.24 eV in a test with a small gap, and by 0.03 or less in four others.", "barrier_eV": 1.27, "each_run_with_its_scf": ["15.0 minutes on 32 vCPUs, with 20 GiB", "13.1 minutes on 32 vCPUs, with 20 GiB"]}, {"method": "RPA+ on HSE06's orbitals", "program": "dft", "how": "HSE06's value, plus the change from HSE06 to exact exchange with random-phase correlation and a local short-range correction, evaluated once on HSE06's orbitals. That is for the whole cell of 72 sites at 500 eV, without the cores' correlation, at the one k-point (½, ½, 0).", "known_error": "It missed 5 measured barriers in oxides by 0.47 eV on average (at worst 1.16 too low). Other k-points moved its change by up to 0.05 eV in five hops in Si and Ge.", "barrier_eV": 1.32, "each_run_with_its_scf": ["18.8 minutes on 32 vCPUs, with 24 GiB", "17.0 minutes on 32 vCPUs, with 24 GiB"]}, {"method": "CCSD(T) embedded in RPA+", "program": "dft", "how": "The value in RPA+ on HSE06's orbitals, plus the change when coupled cluster with singles, doubles and perturbative triples replaces it for a region around the defect, in the same cell and at the same k-point. It keeps about 8 to 11 virtual natural orbitals for each occupied one, with an MP2 correction for more. The rest of the crystal stays in RPA+.", "known_error": "It missed 5 measured barriers in oxides by 0.46 eV on average (at worst 1.13 too low). A larger region or more virtual orbitals moved it by up to 0.03 eV in five simple closed-shell hops.", "why_null": "It wasn't run, since a region of whole shells, with all the nearest neighbours of the atoms that change, would have over about 48 occupied orbitals, the limit that was set for these machines' memory.", "barrier_eV": null}], "structures": {"about": "r²SCAN's places in the smaller cell, in Å, of the atoms near the change, at the minimum and then at the saddle, where like atoms are paired by nearness. The saddle needn't lie beside the minimum, so the arrows needn't show a single hop, and an atom's periodic image may be nearer to the guest than the place that is shown.", "unit_cell_ang": [[4.986, 0.0, 0.0], [-2.493, 4.318, 0.0], [0.0, 0.0, 5.677]], "supercell_ang": [[9.973, 0.0, 0.0], [-4.986, 8.637, 0.0], [0.0, 0.0, 11.354]], "atoms": ["N 0.00 0.00 0.00 → -0.55 -0.73 -2.68", "O -0.60 -1.45 -4.03 → -0.88 -1.76 -3.33", "O -0.49 -0.31 -0.92 → 0.50 -0.97 -2.03", "Ge 0.27 -1.92 -5.48 → 1.08 -2.27 -6.34", "Ge 1.88 1.48 -2.26 → 1.51 0.64 -1.93", "O 1.93 -2.05 -5.00 → 1.95 -2.26 -4.88", "O 2.43 0.26 -3.34 → 2.55 0.13 -3.22", "O 0.16 1.83 -2.36 → 0.29 1.79 -2.34", "O -0.03 -0.86 -6.85 → 0.22 -0.89 -6.93", "O 2.00 0.76 -0.59 → 2.04 0.62 -0.29", "O -0.27 -3.49 -6.08 → -0.07 -3.56 -6.35", "Ge -2.27 -1.70 -3.60 → -2.77 -1.83 -3.43", "O 2.51 -2.57 -7.78 → 2.43 -2.58 -7.66", "O 2.66 3.00 -1.36 → 2.52 3.08 -1.20", "O 1.85 2.80 -4.02 → 1.89 3.12 -4.27", "O -0.75 2.14 0.61 → -0.68 2.07 0.62", "O -0.86 -1.64 1.59 → -0.80 -1.48 1.57", "O -2.38 -2.76 -2.17 → -2.85 -2.99 -2.14", "O -2.84 -0.15 -3.05 → -3.15 -0.20 -3.03", "O -0.35 -4.42 -3.12 → -0.59 -4.43 -3.15", "O 2.49 -2.44 -2.24 → 2.67 -2.55 -2.21", "O -2.93 0.80 -0.39 → -2.95 0.75 -0.33", "Ge 0.04 2.90 -3.76 → 0.26 2.84 -3.74", "Ge 2.65 2.13 0.31 → 2.63 2.18 0.29", "O -3.08 -2.39 -4.99 → -3.02 -2.30 -5.08", "Ge -1.38 -4.12 -1.77 → -1.58 -4.16 -1.76", "Ge 2.81 -1.43 -3.63 → 2.93 -1.55 -3.61", "Ge 0.99 0.42 -7.45 → 1.07 0.56 -7.45", "O 1.85 -0.06 2.44 → 2.02 0.04 2.50", "Ge -1.45 -3.85 -7.27 → -1.39 -3.83 -7.46", "O 1.61 -2.56 0.92 → 1.66 -2.57 0.99", "O 5.05 1.62 -2.29 → 4.98 1.71 -2.16", "Ge 3.54 -3.92 -7.39 → 3.59 -4.03 -7.38", "O -0.58 -3.99 -0.22 → -0.48 -3.66 -0.49", "O 2.50 -5.26 -6.99 → 2.48 -5.21 -6.80", "Ge -0.02 -3.09 1.14 → -0.04 -2.92 0.98"]}, "run_times": ["r²SCAN single point, in the DFT code, 2 runs (73 atoms): 6 to 7 s each on 16 vCPUs (AMD EPYC).", "HSE06 single point, in the DFT code, 2 runs (73 atoms): 31 to 32 s each on 16 vCPUs (AMD EPYC).", "RPA+ single point on r²SCAN's orbitals, in the DFT code, 2 runs (73 atoms): 788 to 901 s each on 32 vCPUs (AMD EPYC).", "RPA+ single point on HSE06's orbitals, in the DFT code, 2 runs (73 atoms): 1,022 to 1,128 s each on 32 vCPUs (AMD EPYC)."]}